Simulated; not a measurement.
{"formula": "VNi5Zn2", "space_group": "I4/mmm", "property": "optical response and colour of a metal", "method": {"name": "r²SCAN", "program": "dft", "known_error": "In our tests on 21 metals, its reflectance near 633 nm missed the measured one by 4 percentage points in the median, but by 19 to 28 in copper, TiN and AuAl₂, and in an earlier test by 38 in VN."}, "notes": ["The spectrum is that of independent particles, without local fields or spin–orbit coupling. The free electrons' damping isn't calculated, but taken as 0.1 eV. The transitions between bands are smeared by 0.1 eV, and their lifetimes, which would smooth peaks and dips, are left out.", "A reflectance is a flat surface's at normal incidence, and the colour is that of its mirror reflection in daylight. They and ε are means over polarisations. The film is free-standing and has that mean ε, and the sunlight is AM1.5G. The sphere is far smaller than the wavelength, and a value for a range is a mean over photon energy.", "The lowest plasmon is taken as the first energy at which ε₁ rises through zero with an ε₂ under 2, or under 5 if that zero is sharp. The strongest peak of energy loss can lie far higher. Over 8 eV ε₁ often grazes zero, so the plasmon can be many eV wide, and another zero could have counted. Its energy hasn't been tested against measurement."], "values": {"unscreened_plasma_energy_of_free_electrons_eV": 2.99, "least_unscreened_plasma_energy_over_polarisations_eV": 2.82, "polarisation_of_plasmon_and_onset": "none, as they are those of the mean ε", "lowest_plasmon_eV": 12.53, "interband_onset_eV": null, "reflectance_percent": {"450 nm": 68, "550 nm": 70, "633 nm": 68, "650 nm": 68}, "permittivity_at_633_nm": {"ε1": -8.5, "ε2": 40}, "interband_ε2": {"0.5 eV": 37, "0.75 eV": 40, "1 eV": 56, "1.25 eV": 63, "1.5 eV": 58, "2 eV": 39, "3 eV": 13, "5 eV": 6.2}, "plasmonic_quality_−ε1/ε2_at_633_nm": 0.21, "colour_CIELAB": {"L*": 87, "a*": -2, "b*": 1, "C*": 2}, "sunlight_absorbed_by_an_opaque_piece_percent": 33, "daylight_through_a_10_nm_film_percent": 11, "width_of_hyperbolic_range_eV": 0.0, "absorption_of_a_small_sphere_in_water_um2_per_um3": {"400 to 700 nm": 11, "700 to 1350 nm": 2.4}, "mean_interband_ε2_from_800_to_2500_nm": 52}, "structure": {"cell": {"a": 3.601, "c": 13.844}, "sites": [["V", "2a", 0, 0, 0], ["Ni", "2b", 0, 0, 0.5], ["Ni", "8g", 0, 0.5, 0.1208], ["Zn", "4e", 0, 0, 0.2528]], "relaxed_in": "r²SCAN", "starting_structure": "a calculated one from the Alexandria database"}, "ground_state": {"method": "r²SCAN", "program": "dft", "energy_above_hull_meV_per_atom": 4, "magnetic_order": "none"}, "notes_on_the_results": {"notes": ["The free electrons' plasma energy is 2.99 eV (3.1 across c and 2.8 along c). The mean ε₁ first rises through zero at 0.48 eV, but with an ε₂ of 47 that is too damped to count as a plasmon. The lowest zero that is sharp, or has little loss, is the plasmon at 12.53 eV.", "Up to 8 eV, the mean ε₂ of the transitions between bands has a local peak of 64 at 1.2 eV. It is already over 1 at 0.3 eV, the lowest energy that is looked at, so no onset is given. A clear window, in which it stays under 1 just above the plasmon, is looked for only where the plasmon lies under 5 eV.", "At 633 nm, depending on the polarisation, it reflects 67% across c and 69% along c, a contrast of 2 points.", "The absorption of a small sphere of it in water has no strong, clear peak between 0.5 and 5 eV, but rises to 86 μm² per μm³ by 5 eV. The sphere's plasmon needs ε₁ near −3.5 and a small ε₂.", "From 1.42 eV to 1.56 eV, ε₁ is negative for one polarisation and positive for another, and that is the widest of several such stretches. But to count as hyperbolic it has to be larger in size than ε₂ in both, and no such range is 0.05 eV wide. Within that stretch it comes nearest at 1.48 eV, where ε is 6.4 + 54i across c and −8.1 + 71i along c."]}, "run_times": {"this_property": ["r²SCAN single point with independent-particle optics (8 atoms, 800 k-points, 400-point k-mesh for the optics, 125 bands, k·p interpolation between the k-points): 84 s on 4 vCPUs (AMD EPYC)."]}}